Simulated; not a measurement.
{"formula": "Li4SeO5", "space_group": "C2/c", "property": "point defect", "of": {"defect": "Zn on Li's site", "site": ["Li", "8f", 0.1984, 0.3354, 0.1464]}, "method": {"name": "HSE06 supercell at one k-point, with the atoms held where r²SCAN left them after a search in PBEsol, and corrected for its size", "program": "VASP 6.6.1, with our DFT code for the band gap and the permittivities, and pydefect 0.10.1 for the correction"}, "notes": ["Charges from +1 to −1 were calculated, in a supercell of 80 atoms whose images lie 9.7 Å apart. There, at one mean-value k-point, away from Γ, VASP relaxed twelve defect structures with PBEsol, and then, with r²SCAN, the best at each charge that the defect held. A relaxation stops, often at its first step in the second functional, once it is predicted to gain under 4 meV more in the first or 8 meV in the second, and that gain is counted. One that runs out of steps may have up to 50 meV left. The size correction (after Kumagai and Oba) uses a static permittivity of 5.8 to 12.8 by axis. Of two sites it is on the one that is lowest at a charge of +1, by 0.07 eV in PBEsol. Its other charges were started only there, and on another site its levels may differ.", "Only the nearest neighbours are listed, so longer bonds may be left out.", "The remaining notes are on the crystal's structure and ground state.", "The gap in r²SCAN is typically 20 to 30% too narrow, by our tests."], "caution": "Some of these results are doubtful; see the notes after them.", "values": {"host_band_gap_eV": 4.81, "stable_charges": [1, -1], "transition_levels": [{"charges": "+1/-1", "above_valence_band_eV": 3.46, "below_conduction_band_eV": 1.35}]}, "structure": {"cell": {"a": 8.692, "b": 5.725, "c": 7.797, "beta": 98.22}, "sites": [["Li", "8f", 0.1063, 0.1717, 0.4432], ["Li", "8f", 0.1984, 0.3354, 0.1464], ["Se", "4e", 0, 0.6714, 0.25], ["O", "4e", 0, 0.3711, 0.25], ["O", "8f", 0.0889, 0.1785, 0.9265], ["O", "8f", 0.178, 0.3288, 0.6596]], "relaxed_in": "r²SCAN", "starting_structure": "a calculated one from the Materials Project"}, "ground_state": {"method": "r²SCAN", "program": "our DFT code", "energy_above_hull_meV_per_atom": 0, "magnetic_order": "none"}, "notes_on_the_results": {"notes": ["VASP then ran HSE06 on three of the defect's structures and on the perfect cell, with the atoms held. Those are the states that were stable in r²SCAN or might become so, and the hybrid hasn't tested any other charge. The valence-band top is the perfect cell's highest level, moved by r²SCAN's step from its k-point to the true top, and the gap of 4.8 eV is HSE06's by our DFT code.", "As the Fermi level rises through the gap, the defect's charge goes from +1 to −1. (+1/−1) lies 3.46 eV above the valence-band top and 1.35 eV below the conduction-band bottom. It takes more than one electron at once (negative U), and there the charge 0 lies 0.18 eV higher.", "Counting from the valence-band top, the study from r²SCAN's energies, in the same gap, has (+1/−1) at 3.35 eV.", "At a charge of +1, it has 5 O at 1.96 to 2.06 Å, where Li had 5 O at 1.93 to 2.05 Å. At a charge of −1, it has 5 O at 1.89 to 2.26 Å, where Li had 5 O at 1.93 to 2.05 Å, and lies 0.3 Å off the site, and one O atom has moved 0.9 Å off its site.", "HSE06 often makes so wide a gap too narrow, by a few tenths of an eV or, in the widest, by over 2 eV, so levels may lie further from one edge or both than is given, and one just inside the true gap may be missed.", "The remaining notes are on the crystal's structure and ground state.", "Learned potentials relaxed some other structures of this formula and put them higher, and DFT didn't calculate them, so one may still be lower."], "on_the_method": {"known_error": "Twenty donors' levels were 0.13 eV from measured ones on average, but the eight deeper than 0.1 eV were 0.3 off and the worst 1.2."}}, "run_times": {"this_property": ["Our DFT code, r²SCAN single point (20 atoms, 48 k-points): 14 s on 4 vCPUs (Intel Xeon Platinum 8175M).", "Our DFT code, HSE06 single point with band energies (20 atoms, 30 k-points, bands at 2 k-points): 23 s on 16 vCPUs (AMD EPYC).", "Our DFT code, r²SCAN single point with band energies (20 atoms, 108 k-points, bands at 4 k-points): 7 s on 4 vCPUs (AMD EPYC).", "Our DFT code, r²SCAN DFPT Γ-point phonons, permittivity and Born charges with their ground state (20 atoms, 48 k-points, further k-points of its own for the field's response): 25 s on 16 vCPUs (AMD EPYC).", "pydefect, finite-size charge corrections, 13 runs: 2 to 3 s each on 4 vCPUs (AMD EPYC), summing to 35 s.", "Its runs, timed or not, include those on the perfect crystal, and the semilocal search for the defect's structures."]}}